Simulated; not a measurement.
{"material": "I4/mcm Zr₂Si(101) on P6₃/mmc Sr(10-11)", "family": "joints between two conductors", "design": {"substrate": "Sr", "film": "Zr2Si", "fit": 1}, "method": "One abrupt interface between two stoichiometric slabs in vacuum, at 0 K, with the film strained to the substrate. Indices are on the axes of each space group's standard setting. Each crystal was relaxed beforehand in r²SCAN+rVV10 in VASP. The learned potential PET-MAD ranked its faces and endings, and with D3 chose the arrangement, and but for magnetic metals and some other magnets set the film's thinning and inner displacements and each slab's far face, which DFT holds as they are. r²SCAN+rVV10 in our DFT code (PAW, 480 eV, dipole correction) relaxed up to 6 Å on each side of the interface, and the same atoms of each slab alone, for up to three pairs of endings. The values are those of the pair with the highest work of separation less the cost of its two cuts, which is the potential's less what the bare slabs gain in DFT.", "check_against_measurements": {"summary": "The works were compared with published values for 30 pairs. The 6 pairs of solid elements, whose values rest on estimated surface energies, were 0.27 J/m² off (root mean square), but the 24 of a metal on a carbide, nitride or boride, mostly measured as liquid drops and then raised by 28% (the median by which the solid metals' calculated surface energies exceed their liquids' measured surface tensions), were 1.3 J/m² too high on average, and their differences hardly beat predicting none (1.15 against 1.26 J/m²). The work functions of 41 faces, nearly all of elements, were 0.31 eV off, and 0.11 eV too low on average. Works between other compounds, and the distance, are unchecked. About a fifth of the library was added after this comparison: most of its magnets, ordered alloys and semimetals, every crystal of over 24 atoms, and those with Pr, Nd or a noble gas.", "properties": {"work of separation": {"bar": "missed, with an error in a change of 1.18 J/m², against a bar of 0.45 and 1.44 for predicting no change", "least_change_taken_as_resolved": "1.45 J/m²"}, "contact potential": {"bar": "missed, with an error in a change of 0.41 eV, against a bar of 0.30 and 0.82 for predicting no change", "least_change_taken_as_resolved": "0.45 eV"}}}, "warnings": ["Nothing tests how far the two crystals would react in time, or whether this interface could be grown. Other faces, endings or oxygen contents can give very different values."], "caution": "Some of these results are doubtful; see the notes after them.", "substrate": {"formula": "Sr", "space_group": "P6_3/mmc", "lattice_lengths_A": [4.275, 4.275, 7.102], "face": "(10-11)", "cells_in_the_ending": 1, "outer_planes_before_relaxing": "Sr, Sr at 0.5 Å", "bare_work_function_eV": 2.57}, "film": {"formula": "Zr2Si", "space_group": "I4/mcm", "lattice_lengths_A": [6.619, 6.619, 5.284], "face": "(101)", "cells_in_the_ending": 1, "outer_planes_before_relaxing": "Zr, Si at 0.4 Å, Zr at 0.8 Å, Zr at 2.1 Å", "on_the_relaxed_bare_face": "each element's outermost atom lies at a depth of 0.0 Å for Zr and 0.2 Å for Si", "note": "The lattice lengths are the unstrained crystal's, and the bare levels the strained film's.", "bare_work_function_eV": 3.36}, "fit": "5 cells of Zr₂Si(101) on 4 of Sr(10-11), with [10-1] along [2-1-1-3], in 137.0 Å² and 122 atoms; the film is strained by +0.1% and −2.4% in the plane and +0.5% along its normal", "values": {"work_of_separation_J_per_m2": 1.41, "shortest_distance_across_A": 3.0, "contact_potential_eV": 0.79}, "standard_errors": {}, "definitions": {"work_of_separation_J_per_m2": "The energy to part the interface into two relaxed slabs, with the film still strained.", "shortest_distance_across_A": "The shortest distance between an atom of the substrate and one of the film.", "contact_potential_eV": "The film's work function less the substrate's, on the bare faces that join."}, "search": ["the learned potential PET-MAD, with D3's dispersion, relaxed 32 placings, and has a work of separation of 1.49 J/m² for this one", "Sr ends, before relaxing and in one cell of its face, in Sr, Sr at 0.5 Å", "Zr₂Si ends, before relaxing and in one cell of its face, in Zr, Si at 0.4 Å, Zr at 0.8 Å, Zr at 2.1 Å"], "other_endings": [], "bonding": "shortest distance across 3.00 Å (Si–Sr, the film's atom first); contacts within 1.17 times their covalent radii and 0.7 Å of both atoms' shortest: Si–Sr 5.1 per nm² at 3.00–3.36 Å, Zr–Sr 13.9 per nm² at 3.29–3.83 Å", "structure": {"cell_A": [[2.138, 8.009, 0.0], [-14.964, 8.009, 0.0], [0.0, 0.0, 38.4]], "symbols": "Sr Sr Sr Sr Sr Sr Sr Sr Sr Sr Sr Sr Sr Sr Sr Sr Sr Sr Sr Sr Sr Sr Sr Sr Sr Sr Sr Sr Sr Sr Sr Sr Zr Si Zr Zr Si Zr Zr Si Zr Zr Si Zr Zr Si Zr Zr Si Zr Zr Si Zr Zr Si Zr Zr Si Zr Zr Si Zr Zr Si Zr Zr Si Zr Zr Si Zr Zr Si Zr Zr Si Zr Zr Si Zr Zr Si Zr Zr Si Zr Zr Si Zr Zr Si Zr Zr Si Zr Zr Si Zr Zr Si Zr Zr Si Zr Zr Si Zr Zr Si Zr Zr Si Zr Zr Si Zr Zr Si Zr Zr Si Zr", "substrate_atoms": 32, "positions_from_the_learned_potential_A": [[-8.54, 11.79, 7.48], [-10.68, 8.05, 7.95], [-10.68, 13.57, 10.68], [-8.55, 9.84, 11.19], [-10.62, 7.47, 14.02], [-10.58, 11.74, 14.34], [-8.47, 9.51, 17.38], [-10.05, 5.95, 17.93], [-6.4, 3.78, 7.48], [-6.41, 8.05, 7.95], [-8.54, 5.56, 10.68], [-4.28, 9.84, 11.19], [-6.4, 7.46, 13.94], [-6.41, 11.7, 14.45], [-4.25, 9.45, 17.6], [-6.41, 5.52, 17.41], [-12.81, 11.79, 7.48], [0.01, 0.04, 7.95], [0.01, 5.56, 10.68], [-12.83, 9.84, 11.19], [-12.92, 15.2, 13.84], [0.1, 3.43, 14.79], [-13.25, 7.92, 17.26], [-11.72, 11.66, 18.1], [-2.12, 3.78, 7.48], [-2.13, 8.05, 7.95], [-4.26, 5.56, 10.68], [-2.14, 1.83, 11.19], [-2.2, 7.21, 14.06], [-4.24, 3.45, 14.42], [0.11, 8.35, 17.56], [-2.54, 5.1, 17.87], [-12.15, 10.02, 30.92], [-13.88, 7.87, 30.7], [-11.3, 13.19, 30.21], [-13.76, 12.11, 29.01], [-13.43, 9.39, 28.59], [-12.97, 15.19, 28.22], [-11.33, 13.16, 26.9], [-13.01, 10.97, 26.52], [0.17, 5.05, 26.13], [-12.94, 15.24, 24.84], [-12.59, 12.52, 24.43], [-14.26, 10.33, 24.06], [0.2, 5.11, 22.76], [-12.18, 14.11, 22.38], [-11.85, 11.39, 21.92], [-14.31, 10.31, 20.62], [-13.9, 7.61, 20.29], [1.34, 5.61, 20.03], [-7.88, 13.22, 30.92], [-9.6, 11.07, 30.7], [-9.16, 8.38, 30.21], [-11.63, 7.31, 29.01], [-9.16, 12.59, 28.59], [-10.84, 10.39, 28.22], [-9.19, 8.36, 26.9], [-10.87, 6.16, 26.52], [-12.66, 8.25, 26.13], [-10.81, 10.43, 24.83], [-10.46, 7.72, 24.43], [-9.99, 13.53, 24.05], [-12.64, 8.31, 22.73], [-10.03, 9.29, 22.38], [-9.72, 6.55, 21.95], [-10.02, 13.51, 20.72], [-9.56, 10.79, 20.24], [-11.34, 8.65, 20.03], [-3.6, 3.61, 30.92], [-3.19, 9.47, 30.7], [-2.75, 6.78, 30.21], [-5.21, 5.7, 29.01], [-4.88, 2.98, 28.59], [-4.42, 8.78, 28.22], [-2.78, 6.76, 26.9], [-4.46, 4.56, 26.52], [-6.24, 6.65, 26.13], [-4.4, 8.83, 24.86], [-4.05, 6.11, 24.46], [-5.73, 3.92, 24.09], [-6.23, 6.68, 22.73], [-3.61, 7.69, 22.44], [-3.3, 4.98, 22.0], [-5.73, 3.89, 20.7], [-3.2, 9.19, 20.42], [-4.94, 7.04, 20.09], [-5.74, 8.41, 30.92], [-7.46, 6.27, 30.7], [-4.89, 11.59, 30.21], [-7.35, 10.51, 29.01], [-7.02, 7.79, 28.59], [-8.7, 5.58, 28.22], [-4.91, 11.56, 26.9], [-6.59, 9.36, 26.52], [-8.38, 11.45, 26.13], [-8.68, 5.62, 24.83], [-6.19, 10.92, 24.45], [-7.86, 8.72, 24.08], [-8.35, 11.48, 22.72], [-7.89, 4.46, 22.38], [-5.43, 9.75, 22.0], [-7.87, 8.65, 20.73], [-7.52, 5.95, 20.27], [-6.95, 11.67, 20.03], [0.67, 6.81, 30.92], [-1.05, 4.67, 30.7], [-0.61, 1.98, 30.21], [-0.94, 8.91, 29.01], [-0.61, 6.19, 28.59], [-2.29, 3.98, 28.22], [-0.64, 1.95, 26.9], [-0.18, 7.76, 26.52], [-1.97, 9.85, 26.13], [-2.25, 4.02, 24.85], [-1.89, 1.31, 24.46], [-1.44, 7.13, 24.09], [-1.94, 9.91, 22.78], [-1.46, 2.9, 22.4], [0.98, 8.2, 21.96], [-1.48, 7.12, 20.76], [-1.07, 4.4, 20.38], [-2.89, 2.34, 20.11]], "relaxed_positions_A": [[-8.54, 11.79, 7.48], [-10.68, 8.05, 7.95], [-10.68, 13.57, 10.68], [-8.55, 9.84, 11.19], [-10.61, 7.51, 14.0], [-10.55, 11.78, 14.33], [-8.47, 9.56, 17.32], [-9.92, 5.94, 17.98], [-6.4, 3.78, 7.48], [-6.41, 8.05, 7.95], [-8.54, 5.56, 10.68], [-4.28, 9.84, 11.19], [-6.36, 7.47, 13.92], [-6.36, 11.74, 14.41], [-4.24, 9.45, 17.54], [-6.34, 5.5, 17.38], [-12.81, 11.79, 7.48], [0.01, 0.04, 7.95], [0.01, 5.56, 10.68], [-12.83, 9.84, 11.19], [-12.94, 15.22, 13.8], [0.13, 3.42, 14.83], [-13.16, 7.79, 17.24], [-11.79, 11.61, 18.09], [-2.12, 3.78, 7.48], [-2.13, 8.05, 7.95], [-4.26, 5.56, 10.68], [-2.14, 1.83, 11.19], [-2.2, 7.21, 14.02], [-4.18, 3.4, 14.42], [0.23, 8.29, 17.6], [-2.49, 5.13, 17.85], [-12.18, 9.98, 30.94], [-13.9, 7.84, 30.73], [-11.32, 13.16, 30.24], [-13.79, 12.08, 29.03], [-13.46, 9.36, 28.61], [-13.0, 15.16, 28.25], [-11.35, 13.13, 26.92], [-13.03, 10.93, 26.54], [0.15, 5.02, 26.16], [-12.96, 15.22, 24.85], [-12.6, 12.51, 24.45], [-14.28, 10.31, 24.08], [0.18, 5.1, 22.8], [-12.2, 14.11, 22.37], [-11.83, 11.4, 21.92], [-14.34, 10.34, 20.63], [-13.94, 7.67, 20.28], [1.32, 5.6, 20.04], [-7.9, 13.19, 30.94], [-9.62, 11.04, 30.73], [-9.18, 8.35, 30.24], [-11.65, 7.28, 29.03], [-9.18, 12.56, 28.61], [-10.86, 10.35, 28.25], [-9.21, 8.33, 26.92], [-10.89, 6.13, 26.54], [-12.68, 8.22, 26.16], [-10.83, 10.42, 24.84], [-10.48, 7.71, 24.45], [-10.01, 13.51, 24.06], [-12.66, 8.3, 22.75], [-10.05, 9.29, 22.39], [-9.72, 6.55, 21.97], [-10.05, 13.54, 20.7], [-9.55, 10.84, 20.24], [-11.35, 8.61, 20.06], [-3.63, 3.58, 30.94], [-3.21, 9.44, 30.73], [-2.77, 6.75, 30.24], [-5.24, 5.67, 29.03], [-4.91, 2.95, 28.61], [-4.45, 8.75, 28.25], [-2.8, 6.72, 26.92], [-4.48, 4.53, 26.54], [-6.27, 6.62, 26.16], [-4.42, 8.81, 24.88], [-4.06, 6.1, 24.48], [-5.75, 3.89, 24.11], [-6.25, 6.66, 22.76], [-3.63, 7.68, 22.44], [-3.31, 4.97, 22.02], [-5.75, 3.9, 20.71], [-3.24, 9.23, 20.42], [-4.94, 7.02, 20.1], [-5.76, 8.38, 30.94], [-7.49, 6.24, 30.73], [-4.91, 11.56, 30.24], [-7.37, 10.48, 29.03], [-7.04, 7.76, 28.61], [-8.72, 5.55, 28.25], [-4.94, 11.53, 26.92], [-6.62, 9.33, 26.54], [-8.4, 11.42, 26.16], [-8.7, 5.6, 24.84], [-6.21, 10.9, 24.47], [-7.88, 8.69, 24.1], [-8.37, 11.47, 22.75], [-7.91, 4.46, 22.39], [-5.44, 9.74, 22.05], [-7.89, 8.65, 20.75], [-7.54, 5.97, 20.28], [-6.89, 11.55, 20.04], [0.65, 6.78, 30.94], [-1.07, 4.64, 30.73], [-0.63, 1.94, 30.24], [-0.96, 8.88, 29.03], [-0.63, 6.16, 28.61], [-2.31, 3.95, 28.25], [-0.66, 1.92, 26.92], [-0.21, 7.73, 26.54], [-1.99, 9.82, 26.16], [-2.28, 4.0, 24.87], [-1.91, 1.3, 24.47], [-1.47, 7.11, 24.11], [-1.96, 9.9, 22.8], [-1.48, 2.89, 22.41], [0.97, 8.19, 21.97], [-1.5, 7.13, 20.77], [-1.11, 4.44, 20.43], [-2.9, 2.34, 20.1]], "largest_force_eV_per_A": 0.047}, "notes_on_the_results": {"warnings": ["The joined cell has rearranged, moving an atom of Sr in Sr by 2.0 Å, and another search could end elsewhere."]}, "run_times": ["structure search with the learned potential PET-MAD and D3 (122 atoms): 165 s on 16 vCPUs (AMD EPYC).", "r²SCAN+rVV10 relaxation of a slab in our DFT code, 3 runs (32 to 122 atoms): 32 to 463 s each on 16 vCPUs (Intel Xeon).", "r²SCAN+rVV10 single point of a slab in our DFT code, 3 runs (32 to 122 atoms): 31 to 341 s each on 16 vCPUs (Intel Xeon)."]}